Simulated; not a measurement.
{"formula": "Li4UO5", "space_group": "I4/m", "property": "lattice thermal conductivity", "of": {"temperature_K": 300}, "method": {"name": "the phonons' Boltzmann equation with three-phonon, four-phonon and isotope scattering, and wave-like tunnelling between branches, on forces from r²SCAN", "program": "The DFT code, phono3py 4.13 and FourPhonon 1.3, with our own scripts for the force constants", "known_error": "In our tests near 300 K, some in PBEsol, crystals that were too anharmonic for this method or had imaginary modes came out at 0.3 to 4 times the measured value."}, "notes": ["The crystal is taken as perfectly ordered, and any mixing of its elements on one kind of site, as in a solid solution, would usually lower the conductivity, and greatly if their masses differ widely.", "An element's sites are numbered in the order in which the structure lists them.", "Wavevectors q are in the reciprocal axes of the conventional cell.", "The vibrations are calculated without spin–orbit coupling, which can shift them with such heavy atoms.", "The remaining notes are on the crystal's structure and ground state.", "Where empty 5f levels set the gap, that in r²SCAN can be far narrower than a hybrid functional's, and we haven't tested it against measurement.", "With spin–orbit coupling a gap in r²SCAN is usually too narrow, so it needn't be nearer the real one than the gap without."], "caution": "Some of these results are doubtful; see the notes after them.", "structure": {"cell": {"a": 6.689, "c": 4.44}, "sites": [["Li", "8h", 0.1854, 0.4191, 0], ["U", "2a", 0, 0, 0], ["O", "2b", 0, 0, 0.5], ["O", "8h", 0.0868, 0.7112, 0]], "relaxed_in": "r²SCAN", "starting_structure": "a calculated one from the Materials Project"}, "values": {"conductivity_W_per_m_K": null}, "ground_state": {"method": "r²SCAN", "program": "dft", "energy_above_hull_meV_per_atom": 0, "magnetic_order": "none"}, "notes_on_the_results": {"notes": ["The conductivity isn't settled, since at 300 K the calculated widths of its phonons are on average 11.9% of their frequencies, and we trust this perturbation theory only up to 8%. Without four-phonon scattering, whose calculated rates are unsure once they are so high, the mean width would be 4.9%. The fitted force constants give no imaginary phonon.", "The solution itself came to 3.05 W/(m K), as a mean over directions. That and the figures below may be far off, and count as no values. In our tests, crystals that were too anharmonic mostly came out at 0.4 to 0.9 times their measured conductivities, but CuI at 4 times. The force constants were fitted to the forces in 128 randomly displaced supercells, with Born charges found by perturbation theory with r²SCAN.", "By direction, the solution came to 3.00 W/(m K) in the plane of a and b, and 3.14 along c.", "The heat capacity is 3.31 MJ/(m³ K). In displacements as large as classical thermal motion's, the cubic forces are 15% of the harmonic ones. The strongest bonds set that figure, which says little of a loosely held atom. Over all the modes, most of which carry little heat, the phonons' widths are on average 11.9% of their frequencies, and would be 4.9% without four-phonon scattering. Four-phonon collisions make 13% of the scattering of those that carry the heat.", "Half of the heat is carried by phonons below 59 cm⁻¹, and nine tenths below 380, in a spectrum that reaches 766. Half is carried by free paths of over 20 nm, in modes that hold 0.46% of the heat capacity. Half is carried by phonons that are faster than 3.1 km/s, and half by those that live longer than 5.4 ps. These medians follow whichever modes still carry the heat, so more scattering can raise them.", "By frequency, in steps of 100 cm⁻¹ from zero, the shares of the heat are 77, 7, 2, 4, 1 and 4%, with 4% above 600. By branch, counted from the lowest at each wavevector, the first 6 carry 26, 35, 23, 0, 0 and 0%, and the other 24 together 16%.", "These are the 8 modes with the largest shares of the heat on this mesh of 882 wavevectors, each with its number of equivalent wavevectors, its frequency, speed and lifetime, and their joint share: branch 2 at q = (1/7, 0, 0), ×4, 23 cm⁻¹, 3.2 km/s, 57 ps, 7.7%; branch 1 at q = (1/7, 0, 0), ×4, 20 cm⁻¹, 3.7 km/s, 38 ps, 6.7%; branch 3 at q = (1/7, 0, 1/9), ×8, 60 cm⁻¹, 5.2 km/s, 6.5 ps, 4.3%; branch 2 at q = (1/7, 1/7, 0), ×4, 33 cm⁻¹, 3.1 km/s, 33 ps, 3.7%; branch 3 at q = (1/7, 0, 0), ×4, 36 cm⁻¹, 5.1 km/s, 9.8 ps, 3.3%; branch 1 at q = (0, 0, 1/9), ×2, 27 cm⁻¹, 3.2 km/s, 36 ps, 2.9%; branch 2 at q = (0, 0, 1/9), ×2, 27 cm⁻¹, 3.2 km/s, 36 ps, 2.9%; branch 2 at q = (1/7, 0, 1/9), ×8, 36 cm⁻¹, 3.2 km/s, 11 ps, 2.8%. The modes nearest Γ also stand for the longer waves that the mesh misses, so their shares, and those of the lowest frequencies, depend on the mesh.", "It would be 16% higher without four-phonon scattering, the same with one isotope of each element, and the same by relaxation times, which treat every collision as resisting the flow. Tunnelling between modes gives 19% of it, or 0.57 W/(m K), which is left out of the shares of the heat above. Our own correction for the longest sound waves, which phono3py's mesh samples poorly, gives 14% of the conductivity. In grains of 100 nm, whose walls scatter every phonon, it is 2.40 W/(m K), or 79% as much. That includes 0.57 W/(m K) of tunnelling, which was calculated again with the walls' scattering added to the modes' widths. Of the heat in those grains, tunnelling aside, half is carried below 70 cm⁻¹ and nine tenths below 518, and the lowest three branches carry 78%. With tunnelling, the conductivity within such a grain is 2.30 W/(m K) along a, 2.30 along b and 2.61 along c. Tunnelling isn't calculated again for the mean values without four-phonon scattering and with one isotope of each element, but is held at 0.57 W/(m K).", "By the fitted force constants, the lowest optical mode at Γ is 180 cm⁻¹, moving the atoms mostly along c, with 57% of its kinetic energy on O (56% on O2) and 41% on Li; and the lowest mode of the waves that double the cell, at q = (1/2, 1/2, 0), is 78 cm⁻¹, moving the atoms mostly perpendicular to c, with 75% of its kinetic energy on U and 20% on O (14% on O2). A mode can be low because its atoms are heavy, so these shares needn't show which atom is held most loosely.", "At 300 K its phonons are strongly damped. Heat then also shifts their frequencies, which is left out, and can change the value by a third or more.", "A separate calculation of its harmonic spectrum, by frozen waves, found no imaginary mode at its own wavevectors.", "The remaining notes are on the crystal's structure and ground state.", "Learned potentials relaxed some other structures of this formula and put them higher, and DFT didn't calculate them, so one may still be lower."]}, "run_times": {"this_property": ["Drawing of randomly displaced supercells: 1 s on 4 vCPUs (AMD EPYC).", "r²SCAN single point, 120 runs: from 13 s (30 atoms, 2×2×2 k-mesh) to 43 s (50 atoms, 9 k-points) on 4 vCPUs (AMD EPYC), summing to 56 min.", "r²SCAN single point, 12 runs (50 atoms): from 14 s (12 k-points) to 21 s (16 k-points) on 16 vCPUs, summing to 3.3 min.", "r²SCAN DFPT permittivity and Born charges with their ground state (10 atoms, 160 k-points, 640-point k-mesh for the field's response in a reduced basis, 1,024-point k-mesh for the sum of the electric susceptibility): 3.9 min on 4 vCPUs (Intel Xeon 6975P-C).", "phono3py and FourPhonon, phonon Boltzmann transport with three-phonon scattering and randomly sampled four-phonon processes, after a fit of force constants to given forces (10 atoms, 882 three-phonon q-points): 3.7 min on 16 vCPUs (AMD EPYC).", "Together these used 5.8 vCPU-hours."]}}